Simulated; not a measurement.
{"formula": "Sn2IF3", "space_group": "Cmcm", "property": "surface energy and band edges", "of": {"face": "(1 0 0)", "termination": "half a plane of Sn2IF3, with Sn2IF3 at 2.16 Å beneath it as cut"}, "method": {"name": "r²SCAN on a slab, with HSE06 for the band edges that are marked so", "program": "dft", "known_error": "In our tests on ten faces, ionisation energies were on average 0.4 eV off in HSE06 and 0.8 in r²SCAN, and up to 1.1 and 1.7 too low (MgO), and seven faces' affinities 0.3 and 0.4 eV off on average, and up to 0.9 and 1.2; the surface energy is untested."}, "notes": ["The cut leaves half of one plane on each side, and a face that ends in a whole plane can have very different values.", "The cut breaks 12.5 Sn–I (3.52 to 3.93 Å) and 6.2 Sn–F (2.36 Å) bonds per nm², for the two new faces together.", "The slab is bare and stoichiometric. A learned potential (PET-OMat) chose its cut and starting positions, from which r²SCAN relaxed it, with its middle held. A reconstruction may have been missed.", "The remaining notes are on the crystal's structure and ground state.", "The gap of a halide in r²SCAN is typically 25 to 35% too narrow, by our tests.", "With spin–orbit coupling a gap in r²SCAN is usually too narrow, so it needn't be nearer the real one than the gap without."], "values": {"surface_energy_J_per_m2": 0.2, "ionisation_energy_eV": 5.59, "electron_affinity_eV": 2.78, "ionisation_energy_hse06_eV": 5.85, "electron_affinity_hse06_eV": 2.6, "gap_at_face_eV": 2.81, "tensile_surface_stress_averaged_over_directions_N_per_m": 0.2, "outer_atoms_move_out_from_slab_middle_A": {"I": 0.1, "F": 0.03, "Sn": -0.27}}, "structure": {"cell": {"a": 4.311, "b": 14.168, "c": 9.055}, "sites": [["Sn", "8f", 0, 0.1416, 0.0382], ["I", "4c", 0, 0.4987, 0.25], ["F", "4c", 0, 0.2077, 0.25], ["F", "8f", 0, 0.2902, 0.5399]], "relaxed_in": "r²SCAN", "starting_structure": "a calculated one from the Materials Project", "slab": {"atoms": 96, "thickness_A": 17.2, "surface_cell": {"a": 9.05, "b": 14.17, "gamma": 90.0}}}, "ground_state": {"method": "r²SCAN", "program": "dft", "energy_above_hull_meV_per_atom": 0, "magnetic_order": "none"}, "notes_on_the_results": {"notes": ["The values leave out spin–orbit coupling, which takes the crystal's gap from 2.81 to 2.69 eV, and can move both band edges.", "Another cut of this face gives 0.18 J/m²."]}, "run_times": {"this_property": ["The learned potential PET-OMat, first guess at the structure, which DFT may not use (12 atoms): 8 s on 4 vCPUs (AMD EPYC).", "The learned potential PET-OMat, screening and relaxations of candidate slabs, 3 runs (at most 128 atoms): from 56 s (1 face) to 3.9 min (14 faces) on 16 vCPUs, summing to 8.0 min.", "r²SCAN relaxation in a fixed cell, 10 runs (cell with vacuum): from 17 s (24 atoms, 8 k-points, 4 steps) to 7.4 min (120 atoms, 4 k-points, 8 steps) on 16 vCPUs (Intel Xeon), summing to 29 min.", "r²SCAN single point, 6 runs: from 27 s (12 atoms, 60 k-points) to 68 s (60 atoms, 2 k-points, cell with vacuum) on 4 vCPUs (Intel Xeon), summing to 4.0 min.", "r²SCAN single point, 12 runs (cell with vacuum): from 13 s (84 atoms, 1 k-point) to 2.7 min (84 atoms, 4 k-points) on 16 vCPUs, summing to 14 min.", "r²SCAN single point with band energies, 5 runs (cell with vacuum): from 52 s (36 atoms, 15 k-points, bands at 21 k-points) to 5.2 min (120 atoms, 4 k-points, bands at 14 k-points) on 16 vCPUs (Intel Xeon), summing to 15 min.", "r²SCAN single point with band energies, 2 runs (12 atoms, bands at 1 k-point): 16 s (45 k-points) and 20 s (48 k-points) on 4 vCPUs (Intel Xeon).", "HSE06 single point with band energies (12 atoms, 48 k-points, bands at 6 k-points): 40 s on 16 vCPUs (AMD EPYC).", "HSE06 single point, 5 runs (cell with vacuum): from 56 s (24 atoms, 6 k-points) to 3.3 min (60 atoms, 2 k-points) on 16 vCPUs (Intel Xeon), summing to 11 min.", "Together these used 21 vCPU-hours.", "These runs were for 5 cuts of its faces together."]}}